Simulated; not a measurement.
{"formula": "Sr2Ir3Ga9", "space_group": "C2/c", "property": "electric field gradients and quadrupole couplings", "method": {"name": "r²SCAN", "program": "dft", "known_error": "These runs use's own PAW data, which differ from the ground state's."}, "notes": ["The gradients are for atoms at rest. Vzz is the tensor's principal value of largest size. A coupling is the size of eQVzz/h, for the isotope's tabulated quadrupole moment Q (Stone, IAEA, INDC(NDS)-0833, 2021). A site's number counts its element's sites in the structure's order.", "Spin–orbit coupling is left out, which can move the gradients at and beside Ir. In our tests it moved some heavy elements' by next to nothing, and Bi's in Bi₂Se₃ by over half."], "caution": "Some of these results are doubtful; see the notes after them.", "structure": {"cell": {"a": 13.151, "b": 7.553, "c": 10.83, "beta": 114.01}, "sites": [["Sr", "8f", 0.1676, 0.0838, 0.2493], ["Ir", "4c", 0.25, 0.25, 0], ["Ir", "8f", 0.0854, 0.2439, 0.5003], ["Ga", "4e", 0, 0.3781, 0.25], ["Ga", "8f", 0.0604, 0.0895, 0.9302], ["Ga", "8f", 0.0999, 0.4184, 0.0573], ["Ga", "8f", 0.1012, 0.3157, 0.749], ["Ga", "8f", 0.2242, 0.4196, 0.433]], "relaxed_in": "r²SCAN", "starting_structure": "a calculated one from the Alexandria database"}, "values": {"sites": {"Sr": {"Vzz_1e21_V_per_m2": -0.83, "asymmetry": 0.69, "isotope": "87Sr", "quadrupole_coupling_size_MHz": 6.11, "highest_NQR_line_MHz": 0.979}, "Ir1": {"Vzz_1e21_V_per_m2": 5.84, "asymmetry": 0.2, "Vzz_axis": "at 88° to its shortest bond (to Ga)", "isotope": "191Ir", "quadrupole_coupling_size_MHz": 115, "highest_NQR_line_MHz": 58.0}, "Ir2": {"Vzz_1e21_V_per_m2": -3.83, "asymmetry": 0.7, "Vzz_axis": "towards a neighbouring Ga", "isotope": "191Ir", "quadrupole_coupling_size_MHz": 75.6, "highest_NQR_line_MHz": 40.8}, "Ga1": {"Vzz_1e21_V_per_m2": 4.89, "asymmetry": 0.48, "isotope": "69Ga", "quadrupole_coupling_size_MHz": 20.2, "highest_NQR_line_MHz": 10.5}, "Ga2": {"Vzz_1e21_V_per_m2": 8.75, "asymmetry": 0.13, "isotope": "69Ga", "quadrupole_coupling_size_MHz": 36.2, "highest_NQR_line_MHz": 18.1}, "Ga3": {"Vzz_1e21_V_per_m2": 12.7, "asymmetry": 0.05, "isotope": "69Ga", "quadrupole_coupling_size_MHz": 52.5, "highest_NQR_line_MHz": 26.3}, "Ga4": {"Vzz_1e21_V_per_m2": 4.96, "asymmetry": 0.64, "isotope": "69Ga", "quadrupole_coupling_size_MHz": 20.5, "highest_NQR_line_MHz": 10.9}, "Ga5": {"Vzz_1e21_V_per_m2": 9.52, "asymmetry": 0.17, "isotope": "69Ga", "quadrupole_coupling_size_MHz": 39.4, "highest_NQR_line_MHz": 19.8}}}, "ground_state": {"method": "r²SCAN", "program": "dft", "energy_above_hull_meV_per_atom": 0, "magnetic_order": "none"}, "notes_on_the_results": {"notes": ["At Ir1, a coarser mesh of k-points changes the gradient by 13%.", "At Ir2, a coarser mesh of k-points changes the gradient by 15%.", "By Löwdin's projections in the DFT code, Ir1's d orbitals hold 8.10 electrons, and dxy + dx²−y² − (dxz + dyz)/2 − dz² is −0.01, with z along the axis of Vzz; Ir2's d orbitals hold 8.08 electrons, and dxy + dx²−y² − (dxz + dyz)/2 − dz² is −0.02, with z along the axis of Vzz. These counts move charge from anions to cations, so they compare only between sites with like neighbours, and to about 0.03 electron. A positive imbalance makes Vzz more positive, but uneven p orbitals, which aren't counted, often outweigh it.", "The gradient at Ir1 and Ir2 is less sure than the known error says.", "At Sr, Ga1, Ga2, Ga3, Ga4 and Ga5, a coarser mesh of k-points may change the gradient by up to a quarter, or by 0.04 × 10²¹ V/m² where it is small."]}, "run_times": {"this_property": ["r²SCAN single point with electric field gradients (28 atoms, 240 k-points): 71 s on 16 vCPUs (Intel Xeon).", "r²SCAN single point with electric field gradients on a coarser k-mesh as a check (28 atoms, 98 k-points): 3.5 min on 4 vCPUs (Intel Xeon).", "r²SCAN single point (28 atoms, 192 k-points): 1.9 min on 16 vCPUs (Intel Xeon).", "Together these used 63 vCPU-minutes."]}}